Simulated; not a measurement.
{"formula": "TlSr2MnO5", "space_group": "P4/mmm", "property": "Bader charges", "method": {"name": "r²SCAN+U (U = 1.7 eV on Mn), with Bader's analysis of the density", "program": "our DFT code", "known_error": "In our tests on over 100 crystals, our DFT code's and VASP's mean charges of an element differed by 0.01 e in the median, and by about 0.3 e at most, in perchlorates, where our DFT code's match a calculation with all the electrons."}, "notes": ["A Bader charge is not an oxidation state: in a salt it's usually smaller, and in an alloy it also counts how the atoms share the space.", "Our own script averages the atoms' charges, and gives any maximum of the density on a bond between two like atoms of a non-metal or metalloid to those atoms.", "The values leave out spin–orbit coupling.", "The remaining notes are on the crystal's structure and ground state.", "In our tests on oxides, the gap in r²SCAN with a U missed measured ones by 0.5 eV on average, and was about as often too wide as too narrow.", "r²SCAN+U can choose the wrong magnetic order, or give one to a crystal that really has none."], "structure": {"cell": {"a": 3.745, "c": 8.821}, "sites": [["Tl", "1a", 0, 0, 0], ["Sr", "2h", 0.5, 0.5, 0.2844], ["Mn", "1b", 0, 0, 0.5], ["O", "1c", 0.5, 0.5, 0], ["O", "2e", 0, 0.5, 0.5], ["O", "2g", 0, 0, 0.2378]], "relaxed_in": "r²SCAN+U (U = 1.7 eV on Mn)", "starting_structure": "a calculated one, made by putting other elements into a structure from the Materials Project or the Crystallography Open Database and relaxing it with the learned potential PET-OMat"}, "values": {"mean_charges_e": {"Tl": 1.37, "Sr": 1.6, "Mn": 1.82, "O": -1.28}, "mean_basin_volumes_Å3": {"Tl": 18.5, "Sr": 15.5, "Mn": 7.6, "O": 13.3}}, "ground_state": {"method": "r²SCAN+U", "program": "our DFT code", "energy_above_hull_meV_per_atom": 41, "magnetic_order": "antiferromagnetic"}, "run_times": {"this_property": ["Our DFT code, r²SCAN+U single point with Bader charges (18 atoms, 147 k-points, spin-polarised): 39 s on 4 vCPUs (Intel Xeon)."]}}